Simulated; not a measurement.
{"formula": "Ca4Mn2Al2O11", "space_group": "Fmmm", "property": "magnetic ground state among collinear orders", "method": {"name": "r²SCAN+U (U = 1.7 eV on Mn)", "program": "dft", "known_error": "On oxides and halides with a U in our tests, it told rightly whether a magnet has a net moment or is an antiferromagnet in 158 of 184, missed measured ordered moments by 0.3 μB on average, and gave an order to 10 of 11 that really have none. Its competing phases and elements may have used any of our builds. Put on one zero, their energies agreed within 0.13 meV per atom in nine of ten, but about one magnetic run in fifty ended in another state."}, "notes": ["The moments are spins alone, and a site's is that within a sphere whose radius is about 0.4 of its atom's shortest bond.", "A label such as O5 counts that element's sites, in the structure's order.", "In our tests on oxides, the gap in r²SCAN with a U missed measured ones by 0.5 eV on average, and was about as often too wide as too narrow."], "caution": "Some of these results are doubtful; see the notes after them.", "values": {"magnetic_order": "antiferromagnetic", "kind_of_order_is_decided_in_this_method": true, "net_moment_μB_per_formula_unit": 0.0, "site_moments_μB": {"Mn": [2.44, -2.44], "O5": [0.03, -0.03], "O7": [0.05, -0.05]}, "list_of_orders": [{"order": "spins opposed in none of the Mn–Mn pairs at 3.61 Å, all at 3.81 Å, none at 3.84 Å, all at 7.28 Å and none at 7.33 Å", "energy_meV_per_magnetic_atom": -5.4}, {"order": "spins opposed in none of the Mn–Mn pairs at 3.61 Å, all at 3.81 Å, none at 3.84 Å, none at 7.28 Å and all at 7.33 Å", "energy_meV_per_magnetic_atom": -4.7}, {"order": "the ground state's order (spins opposed in none of the Mn–Mn pairs at 3.61 Å, all at 3.81 Å, none at 3.84 Å, none at 7.28 Å and none at 7.33 Å)", "energy_meV_per_magnetic_atom": -4.7}, {"order": "spins opposed in none of the Mn–Mn pairs at 3.61 Å, all at 3.81 Å, none at 3.84 Å, all at 7.28 Å and all at 7.33 Å", "energy_meV_per_magnetic_atom": -4.0}, {"order": "parallel spins", "energy_meV_per_magnetic_atom": 0}, {"order": "spins opposed in all of the Mn–Mn pairs at 3.61 Å, all at 3.81 Å, all at 3.84 Å, all at 7.28 Å and all at 7.33 Å", "energy_meV_per_magnetic_atom": 3.1}]}, "structure": {"cell": {"a": 7.451, "b": 7.592, "c": 29.24}, "sites": [["Ca", "16m", 0, 0.2216, 0.0711], ["Ca", "16m", 0, 0.2484, 0.1933], ["Mn", "16n", 0.2424, 0, 0.3754], ["Al", "8d", 0.25, 0, 0.25], ["Al", "8g", 0.3243, 0, 0], ["O", "8f", 0.25, 0.25, 0.25], ["O", "8h", 0, 0.3353, 0], ["O", "8i", 0, 0, 0.1315], ["O", "8i", 0, 0, 0.2411], ["O", "8i", 0, 0, 0.3927], ["O", "16j", 0.25, 0.25, 0.1215], ["O", "16n", 0.2013, 0, 0.3157], ["O", "16n", 0.2115, 0, 0.0524]], "relaxed_in": "r²SCAN+U (U = 1.7 eV on Mn)", "starting_structure": "a calculated one from the Alexandria database"}, "ground_state": {"method": "r²SCAN+U", "program": "dft", "energy_above_hull_meV_per_atom": 43}, "notes_on_the_results": {"notes": ["By their coarse meshes of k-points, the list's energies can be several meV off.", "Spins are parallel out to 3.61 Å, and opposed in all of the Mn–Mn pairs at 3.80 Å and in none at 3.84 Å. The spins form alternating (010) layers, 3.8 Å apart. The pairs that O bridges at over 140° are Mn–O–Mn at 3.61 Å (149°) and 3.84 Å (168°), all parallel; and Mn–O–Mn at 3.80 Å (175°), all opposed.", "This is the lowest state found from 25 collinear starts. The list's distances and energies, per Mn, are from rougher runs with fewer k-points, on the structure relaxed from parallel spins. With the two compared states relaxed and with the full k-points, this state lies 9.6 meV per Mn below parallel spins. The order that is lowest in the list has no final run to set against this one, so the pattern of the opposed spins is in doubt. The list leaves out further states, from −2.9 up.", "The electrons with a U may settle in several states, and this is the lowest that a search found in this cell."]}}